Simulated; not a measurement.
{"formula": "SbTeI", "space_group": "C2/m", "property": "relaxed structure and ground state", "method": {"name": "r²SCAN", "program": "ABINIT 10.8.3", "in_general": "The crystal is relaxed with density functional theory in ABINIT, a plane-wave PAW code, using r²SCAN, a meta-GGA functional, with spin. DFT starts from a learned potential's guess (PET-MAD or PET-OMat) where that lies near the starting structure, and from the starting structure too where the guess goes far. A few collinear magnetic orders are tried wherever a moment survives, and the relaxation keeps the starting symmetry unless such an order lowers it. All this is at 0 K, for perfectly ordered crystals, without zero-point energy, spin–orbit coupling, a Hubbard U or long-range dispersion forces. ABINIT's PAW files are the JTH set, which was made with PBE.", "caveats": ["Spin–orbit coupling, which is left out, may narrow this gap. In our tests on 207 iodides, pooled over methods from PBE and r²SCAN to hybrids and G₀W₀, it took 0.2 eV off the gap in the median, and up to 0.5.", "It is sometimes given in P-1, a subgroup of this structure's C2/m."]}, "structure": {"cell": {"a": 14.335, "b": 4.289, "c": 9.618, "beta": 129.98}, "sites": [["Sb", "4i", 0.1313, 0, 0.2587], ["Te", "4i", 0.1807, 0, 0.5957], ["I", "4i", 0.4238, 0, 0.1365]], "relaxed_in": "r²SCAN", "starting_structure": "a measured one from the Crystallography Open Database", "before_relaxation": {"space_group": "C2/m", "cell": {"a": 13.676, "b": 4.228, "c": 9.194, "beta": 128.59}, "sites": [["Sb", "4i", 0.1342, 0, 0.2534], ["Te", "4i", 0.174, 0, 0.5944], ["I", "4i", 0.4184, 0, 0.1365]]}}, "values": {"volume_Å3_per_atom": 37.76, "density_g_per_cm3": 5.52, "formation_energy_eV_per_atom": -0.27, "band_gap_eV": 1.0, "least_direct_gap_eV": 1.38, "magnetic_order": "none"}, "measured": ["Measured at an unlisted temperature: a = 13.676 Å, b = 4.228 Å, c = 9.194 Å and β = 128.59° (Ibanez et al., Journal of Solid State Chemistry, 1983; COD 1008205). The relaxed volume is 9.1% larger. In the measured cell, the relaxed fractional coordinates put every atom within 0.09 Å of its measured place."], "notes_on_the_results": {"notes": ["Relaxed SbTeI: space group C2/m, 6 atoms in the primitive cell, 37.76 Å³ per atom, 5.52 g/cm³", "Neighbours: Sb has 3 Te (1 at 2.84 and 2 at 3.00 Å) and 2 I at 3.21 Å [SbTe₃I₂ square pyramid]. Te has 3 Sb (1 at 2.84 and 2 at 3.00 Å). I has 2 Sb at 3.21 Å (84° apart). The shortest Sb–Sb distance is 3.85 Å.", "The strongest bonds, judged by their lengths, form chains, and the shortest contact between those is Sb–Sb at 3.85 Å.", "Formation energy: −0.270 eV per atom, from rhombohedral Sb (space group R-3m), trigonal Te (space group P3_121) and solid I₂ (space group Cmce).", "Magnetism: no moments survive from a start with parallel spins.", "Band gap (r²SCAN): 1.00 eV, indirect, from a point near k = (0.01, 0.15, 0) to the zone-boundary point k = (0, 0, 0.5). The least direct gap is 1.38 eV, at the zone-boundary point k = (1, 0, −0.5). Spin–orbit coupling, which is left out, may narrow this gap. In our tests on 207 iodides, pooled over methods from PBE and r²SCAN to hybrids and G₀W₀, it took 0.2 eV off the gap in the median, and up to 0.5. Here k is in the reciprocal axes of the conventional cell."]}, "run_times": {"this_calculation": ["ABINIT, r²SCAN single point (6 atoms, 24 k-points, spin-polarised, light settings): 3.0 min on 16 vCPUs (AMD EPYC).", "The learned potential PET-OMat, finite-difference Hessian to precondition DFT's relaxation, 2 runs (6 atoms): 8 s each on 4 vCPUs.", "ABINIT, r²SCAN relaxation, 2 runs (6 atoms): 5.3 min (81 k-points, 3 steps) and 8.1 min (48 k-points, 4 steps) on 16 vCPUs (Intel Xeon).", "ABINIT, r²SCAN single point with band energies (6 atoms, 48 k-points, bands at 128 k-points): 3.4 min on 16 vCPUs (Intel Xeon).", "Together these used 5.3 vCPU-hours."]}}